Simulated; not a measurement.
{"material": "amorphous SiO₂/largely crystalline HfO₂ with an oxide layer of 50% Nd and 50% P", "family": "dipole layers between amorphous silica and largely crystalline hafnia", "design": {"dopant": "Nd", "codopant": "P", "share": 50}, "added_cations_1e14_per_cm2": {"Nd": 3.63, "P": 3.63}, "method": "Learned potentials made this structure. NEP89 quenched the two films, and PET-MAD relaxed them, and then, with every mass set to 25 u, melted the middle of the stack at 5000 K, held it at 3200 K for 4.5 ps, cooled it to 1400 K in 9 ps and then to 100 K, and relaxed it. r²SCAN in our DFT code at 500 eV (PAW, Γ point, dipole correction) then relaxed it for up to 12 steps, towards 0.12 eV/Å. Atoms tagged 0 stayed where the potentials put them, and those tagged 2 moved as one body. The undoped stacks' and crystalline oxides' values were calculated beforehand in our DFT code, with the same PAW files. A threshold shift is the vacuum step of a blank, which is the same stack with a layer of HfO₂, less this stack's. The learned potential is poor for open 4f shells, so it melted La in place of Nd, and only the DFT relaxation tells the two apart. There Nd is trivalent, with its 4f electrons held in the core, so their levels are left out of the gap. In trials with P alone, no chain of bonds joined the silica to the hafnia in 3 of 16 cells. The shift of such a cell is that of two separate faces with the oxide between them, and not of a bonded gate stack.", "check_against_measurements": "This method missed its check: for six elements, differences between mean shifts were 0.32 V off, where 0.25 was allowed and predicting no change gives 0.44. That supports a large change's direction, and not its size. The other quantities are unchecked. No measured shift was compared for Nd. No measured shift was compared for P.", "limits": "There is no silicon channel, gate metal or fixed charge, and the layer was put at the interface by hand. The potentials have no explicit long-range electrostatics. PET-MAD's energies favour large dipoles more than r²SCAN's do, so it probably exaggerates differences between layers. The slab's free faces can set its gap. The melt's height is fixed by an assumed volume for each oxide, which the added thickness mostly repeats.", "note": "This is one small glass. Its step scatters from glass to glass by 0.6 to 1.2 V, depending on the layer, so only the mean of many is a prediction. A state's shares are as our DFT code divides it among the atoms, and another division would give other shares.", "caution": "Some of these results are doubtful; see the notes after them.", "zero_of_the_shifts": "The blank only adds HfO₂ to HfO₂, which should shift nothing, yet its vacuum step lies 0.26 ± 0.05 V from that of the stack with no layer, for an unknown cause. So the zero of these shifts is unsure by about that much, and those from the blank were mostly more negative than the measured ones.", "threshold_shift_of_all_cells_V": {"mean": -0.519, "standard_error": 0.081, "cells": 128, "mean_from_the_stack_with_no_layer": -0.254}, "r2SCAN": {"vacuum_step_hafnia_less_silica_eV": -0.915, "slab_gap_eV": 4.229, "highest_filled_state_shares": {"O": 0.95, "Si": 0.0, "Hf": 0.04, "Nd": 0.0, "P": 0.0}, "lowest_empty_state_shares": {"O": 0.44, "Si": 0.0, "Hf": 0.54, "Nd": 0.01, "P": 0.0}, "threshold_shift_V": -0.176, "largest_force_left_eV_per_angstrom": 0.076, "dopants": {"Nd": {"effective_coordination_number": 4.74, "oxygen_bond_angstrom": 2.36, "share_of_its_oxygens_on_Si": 0.26, "share_of_its_oxygens_on_Hf": 0.53}, "P": {"effective_coordination_number": 3.98, "oxygen_bond_angstrom": 1.543, "share_of_its_oxygens_on_Si": 0.0, "share_of_its_oxygens_on_Hf": 0.69}}, "Si_O_Si_bridges": 46, "oxygens_on_one_Si": 4, "O_O_bonds": 0}, "structure_from_the_learned_potentials": {"cell_angstrom": [10.5, 10.5, 30.0], "elements": "O O O Si O O Si Si O O O O O O Si O O Si Si O O O Si O O Si Si Si Si O O O Si Si O O O O O O O O O Si O Si O O O O O O Si Si Si O Si O Si O Si O O Si O Si Si O O O O O O O Hf Hf O O O Hf O O O Hf O Hf Hf O O O O Hf O Hf O O Hf O Hf O Hf O O Hf O Hf O O O O O O Hf O O O O Hf Hf Hf O O O O O Hf O Hf O O O Hf Hf Hf O O Hf O Hf O O O O O O O O O O O O Nd O O P O Nd O O P O P P O Nd Nd O O", "tags": "010101000100110001111001111100000010100001110011001100111000000011110011212111122111122221111111211112222122122221112211222111121211211221221121111111111111111111111111", "positions_angstrom": [[1.491, 1.993, 8.784], [2.4, 3.754, 10.568], [9.067, 2.102, 5.279], [4.967, 8.974, 11.55], [9.126, 8.83, 7.436], [2.204, 5.93, 12.136], [10.117, 4.784, 8.16], [3.852, 3.66, 6.448], [1.049, 8.034, 7.503], [2.5, 3.83, 13.531], [8.272, 7.332, 5.436], [5.706, 0.946, 8.006], [7.312, 2.203, 9.675], [0.313, 10.116, 9.047], [5.2, 6.271, 7.062], [8.322, 10.027, 5.241], [3.523, 3.583, 8.008], [0.663, 1.008, 9.777], [2.041, 4.299, 12.06], [0.395, 4.085, 12.235], [8.838, 8.934, 11.696], [2.605, 4.09, 5.535], [10.39, 8.672, 8.439], [1.585, 0.778, 11.095], [7.409, 6.928, 10.714], [8.415, 2.216, 10.858], [7.685, 10.041, 11.419], [9.759, 4.743, 11.292], [1.323, 4.971, 5.91], [8.034, 4.657, 5.632], [4.728, 7.453, 6.056], [4.507, 6.543, 8.51], [7.152, 0.854, 8.757], [3.943, 8.838, 6.352], [2.941, 7.444, 10.238], [4.949, 4.838, 6.358], [10.166, 4.762, 9.747], [9.481, 3.463, 7.456], [6.614, 1.457, 5.56], [8.233, 0.871, 7.538], [0.058, 4.29, 5.17], [7.455, 10.147, 9.795], [3.73, 9.965, 11.588], [4.025, 7.931, 9.132], [1.112, 4.947, 7.538], [1.286, 8.006, 5.89], [9.851, 1.828, 10.247], [3.778, 1.664, 9.939], [4.82, 10.1, 5.925], [6.773, 6.34, 7.323], [8.44, 3.764, 11.443], [9.932, 7.718, 9.675], [9.26, 3.594, 5.839], [5.319, 1.043, 6.415], [2.832, 2.82, 9.269], [0.268, 4.203, 17.231], [3.203, 0.95, 11.298], [9.29, 6.03, 7.521], [9.034, 8.709, 5.812], [0.013, 8.662, 5.162], [8.076, 6.075, 6.439], [2.578, 8.879, 5.502], [1.52, 6.485, 5.413], [8.101, 0.973, 5.915], [6.333, 9.552, 12.169], [3.538, 6.543, 11.467], [8.892, 7.488, 10.905], [9.511, 6.243, 11.855], [3.565, 8.89, 7.931], [4.25, 2.17, 6.019], [5.204, 8.638, 9.979], [8.056, 1.046, 11.936], [6.916, 5.426, 24.131], [9.534, 4.546, 19.599], [4.204, 5.663, 24.231], [2.713, 8.392, 20.41], [0.661, 10.198, 20.556], [3.071, 6.746, 19.196], [0.331, 9.183, 15.635], [4.32, 1.76, 24.271], [8.228, 0.311, 24.273], [4.112, 3.257, 15.74], [6.8, 4.161, 20.828], [6.788, 8.761, 20.333], [4.855, 4.824, 18.638], [6.985, 7.353, 23.445], [1.421, 3.619, 22.662], [5.282, 7.376, 24.664], [0.001, 3.543, 24.25], [3.053, 0.948, 19.78], [8.834, 7.768, 16.29], [4.262, 5.651, 20.393], [0.781, 7.507, 20.492], [10.05, 8.791, 19.426], [8.392, 1.461, 21.902], [6.784, 3.557, 16.442], [9.578, 9.133, 24.066], [4.576, 8.884, 19.76], [4.976, 3.274, 17.508], [8.437, 7.626, 19.639], [0.254, 0.599, 16.304], [8.044, 8.111, 24.838], [8.331, 6.236, 22.3], [9.194, 5.162, 23.825], [5.711, 2.009, 22.838], [4.899, 0.266, 19.198], [2.734, 2.169, 23.189], [4.914, 5.45, 22.416], [8.543, 10.18, 19.917], [2.349, 5.075, 23.668], [2.998, 0.052, 24.43], [8.503, 9.066, 22.356], [6.406, 3.931, 22.683], [6.123, 6.806, 20.307], [3.237, 9.635, 22.058], [2.618, 4.384, 20.931], [10.277, 6.822, 24.311], [4.193, 8.99, 23.9], [3.264, 2.055, 14.469], [8.882, 3.79, 17.688], [4.651, 3.71, 24.745], [5.512, 0.07, 24.391], [8.039, 3.35, 23.729], [8.629, 2.158, 18.919], [3.124, 7.032, 21.681], [7.974, 5.651, 20.199], [2.996, 2.867, 18.22], [9.405, 1.855, 23.608], [6.011, 1.784, 18.402], [0.226, 0.405, 24.218], [7.681, 5.369, 18.145], [9.713, 1.259, 20.393], [6.848, 0.17, 22.765], [7.855, 0.601, 17.796], [9.679, 10.128, 17.801], [2.897, 7.403, 24.126], [1.707, 0.273, 22.697], [6.929, 3.743, 13.829], [1.313, 6.88, 22.919], [5.818, 8.824, 22.498], [0.38, 1.898, 22.075], [0.145, 5.182, 22.255], [0.855, 8.849, 23.034], [6.158, 0.202, 20.799], [4.582, 5.335, 11.288], [0.51, 6.69, 15.499], [0.918, 2.353, 19.523], [1.648, 0.785, 17.733], [3.626, 1.814, 12.548], [0.364, 7.744, 17.773], [9.134, 1.746, 16.458], [0.585, 4.434, 15.004], [1.373, 1.809, 15.091], [5.345, 8.685, 15.779], [5.19, 10.185, 15.982], [4.34, 10.48, 17.256], [1.194, 5.241, 19.216], [6.648, 9.451, 18.409], [4.403, 0.374, 14.846], [10.364, 7.833, 16.278], [8.751, 4.473, 15.484], [2.134, 1.76, 18.817], [7.221, 4.363, 15.172], [6.6, 0.33, 16.136], [6.72, 7.251, 17.091], [6.468, 5.664, 12.368], [6.592, 5.779, 15.15], [4.519, 7.599, 12.343]]}, "structure_after_r2SCAN": {"cell_angstrom": [10.5, 10.5, 30.0], "elements": "O O O Si O O Si Si O O O O O O Si O O Si Si O O O Si O O Si Si Si Si O O O Si Si O O O O O O O O O Si O Si O O O O O O Si Si Si O Si O Si O Si O O Si O Si Si O O O O O O O Hf Hf O O O Hf O O O Hf O Hf Hf O O O O Hf O Hf O O Hf O Hf O Hf O O Hf O Hf O O O O O O Hf O O O O Hf Hf Hf O O O O O Hf O Hf O O O Hf Hf Hf O O Hf O Hf O O O O O O O O O O O O Nd O O P O Nd O O P O P P O Nd Nd O O", "tags": "010101000100110001111001111100000010100001110011001100111000000011110011212111122111122221111111211112222122122221112211222111121211211221221121111111111111111111111111", "positions_angstrom": [[1.491, 1.993, 8.784], [2.405, 3.789, 10.526], [9.067, 2.102, 5.279], [4.985, 8.998, 11.553], [9.126, 8.83, 7.436], [2.132, 6.0, 12.082], [10.117, 4.784, 8.16], [3.852, 3.66, 6.448], [1.049, 8.034, 7.503], [2.6, 3.955, 13.472], [8.272, 7.332, 5.436], [5.706, 0.946, 8.006], [7.32, 2.204, 9.667], [0.326, 10.113, 9.039], [5.2, 6.271, 7.062], [8.322, 10.027, 5.241], [3.523, 3.583, 8.008], [0.671, 1.003, 9.775], [2.07, 4.36, 12.009], [0.432, 4.09, 12.232], [8.873, 8.957, 11.693], [2.605, 4.09, 5.535], [10.39, 8.672, 8.439], [1.601, 0.779, 11.086], [7.422, 6.951, 10.775], [8.426, 2.22, 10.853], [7.706, 10.048, 11.42], [9.781, 4.744, 11.297], [1.323, 4.971, 5.91], [8.034, 4.657, 5.632], [4.728, 7.453, 6.056], [4.507, 6.543, 8.51], [7.152, 0.854, 8.757], [3.943, 8.838, 6.352], [2.94, 7.49, 10.23], [4.949, 4.838, 6.358], [10.183, 4.766, 9.745], [9.481, 3.463, 7.456], [6.614, 1.457, 5.56], [8.233, 0.871, 7.538], [0.058, 4.29, 5.17], [7.457, 10.149, 9.794], [3.766, 10.008, 11.591], [4.038, 7.939, 9.132], [1.112, 4.947, 7.538], [1.286, 8.006, 5.89], [9.855, 1.811, 10.24], [3.78, 1.664, 9.901], [4.82, 10.1, 5.925], [6.773, 6.34, 7.323], [8.474, 3.762, 11.424], [9.924, 7.718, 9.669], [9.26, 3.594, 5.839], [5.319, 1.043, 6.415], [2.829, 2.823, 9.259], [0.454, 4.474, 17.14], [3.217, 0.975, 11.275], [9.29, 6.03, 7.521], [9.034, 8.709, 5.812], [0.013, 8.662, 5.162], [8.076, 6.075, 6.439], [2.578, 8.879, 5.502], [1.52, 6.485, 5.413], [8.101, 0.973, 5.915], [6.358, 9.553, 12.171], [3.503, 6.597, 11.479], [8.914, 7.496, 10.927], [9.555, 6.25, 11.847], [3.565, 8.89, 7.931], [4.25, 2.17, 6.019], [5.215, 8.643, 9.982], [8.061, 1.056, 11.934], [7.04, 5.665, 23.962], [9.649, 4.801, 19.462], [4.328, 5.902, 24.062], [2.819, 8.65, 20.222], [0.762, 10.42, 20.35], [3.189, 7.002, 19.026], [0.679, 9.33, 15.464], [4.445, 1.999, 24.101], [8.352, 0.55, 24.104], [4.326, 3.474, 15.559], [6.962, 4.382, 20.671], [6.879, 8.972, 20.152], [4.921, 4.958, 18.546], [7.11, 7.592, 23.276], [1.546, 3.858, 22.493], [5.407, 7.615, 24.495], [0.126, 3.782, 24.081], [3.137, 1.059, 19.654], [9.182, 7.84, 15.871], [4.353, 5.9, 20.235], [0.881, 7.731, 20.268], [10.164, 9.026, 19.194], [8.521, 1.686, 21.738], [6.99, 3.783, 16.341], [9.703, 9.372, 23.897], [4.708, 9.111, 19.628], [5.135, 3.479, 17.356], [8.543, 7.878, 19.416], [0.372, 0.736, 16.144], [8.169, 8.35, 24.668], [8.455, 6.475, 22.131], [9.318, 5.402, 23.656], [5.835, 2.249, 22.668], [5.019, 0.48, 19.028], [2.859, 2.408, 23.02], [5.038, 5.689, 22.247], [8.708, 10.462, 19.675], [2.474, 5.314, 23.499], [3.123, 0.291, 24.261], [8.627, 9.306, 22.187], [6.53, 4.17, 22.514], [6.241, 7.024, 20.174], [3.351, 9.865, 21.898], [2.707, 4.649, 20.739], [10.402, 7.062, 24.142], [4.318, 9.229, 23.731], [3.416, 2.211, 14.399], [9.06, 4.055, 17.568], [4.776, 3.949, 24.576], [5.636, 0.31, 24.222], [8.163, 3.589, 23.56], [8.79, 2.408, 18.757], [3.209, 7.29, 21.503], [8.078, 5.905, 20.031], [3.194, 2.852, 17.977], [9.53, 2.094, 23.438], [6.148, 1.985, 18.242], [0.35, 0.644, 24.049], [7.823, 5.657, 17.963], [9.844, 1.516, 20.236], [6.972, 0.409, 22.596], [7.983, 0.844, 17.638], [9.646, 10.153, 17.449], [3.021, 7.642, 23.957], [1.832, 0.512, 22.528], [7.064, 3.909, 13.746], [1.438, 7.12, 22.75], [5.943, 9.063, 22.328], [0.509, 2.137, 21.908], [0.269, 5.422, 22.079], [0.98, 9.088, 22.864], [6.305, 0.424, 20.611], [4.515, 5.362, 11.327], [0.93, 6.829, 15.329], [1.094, 2.601, 19.367], [1.637, 0.871, 17.682], [3.649, 1.908, 12.468], [0.531, 7.889, 17.585], [9.323, 1.966, 16.341], [0.767, 4.599, 14.932], [1.548, 2.003, 15.073], [5.581, 8.864, 15.612], [5.369, 10.354, 15.822], [4.498, 10.636, 17.086], [1.29, 5.554, 19.097], [6.774, 9.653, 18.23], [4.571, 0.532, 14.688], [10.7, 7.965, 16.041], [8.954, 4.662, 15.313], [2.247, 1.887, 18.674], [7.42, 4.561, 15.058], [6.76, 0.543, 15.966], [7.162, 7.604, 16.819], [6.408, 5.743, 12.388], [6.804, 5.987, 15.0], [4.504, 7.636, 12.35]]}, "notes_on_the_results": {"known_limit": "Where our DFT code holds a lanthanide's 4f shell in the core, it uses pslibrary's PAW files with an added f projector. That projector was set by agreement with VASP, so a repeat in VASP isn't wholly independent. "}, "run_times": ["melt and quench of 2 cells with the learned potential PET-MAD, 64 runs (168 atoms): 2,090 to 5,038 s each on 4 vCPUs (AMD EPYC, Intel Xeon).", "r²SCAN relaxation in our DFT code, 128 runs (168 atoms): 156 to 801 s each on 16 vCPUs (AMD EPYC, Intel Xeon).", "HSE06 single point in our DFT code, 4 runs (168 atoms): 459 to 855 s each on 16 vCPUs (AMD EPYC, Intel Xeon)."]}